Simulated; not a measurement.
{"defect": "a vacancy of O", "passivant": "Cl", "place": "0.4 Å into the amorphous Al₂O₃ from interface 2, amorphous InGaZnO₄ over amorphous Al₂O₃", "stack": "amorphous Al₂O₃ on amorphous InGaZnO₄", "series": ["the passivants of one O vacancy (at O214, a vacancy of O) in a stack of amorphous Al₂O₃ on amorphous InGaZnO₄, by the passivant"], "model": "The clean cell has 270 atoms and is 11.0 × 11.0 Å in the plane. It repeats 14 Å of amorphous InGaZnO₄ and 11 Å of amorphous Al₂O₃, with no vacuum. The periodic stack has 14 Å of amorphous InGaZnO₄ and 11 Å of amorphous Al₂O₃, with two abrupt interfaces and no hydrogen. Both glasses were melted and quenched together, with walls to keep their cations from mixing, on the learned potential NEP89, and then annealed on the learned potential PET-MAD, while a restraint kept the layers from polarising along the normal. This one was chosen from 8 that r²SCAN relaxed, by their energies, gaps, built-in fields and odd coordinations. r²SCAN aged it by keeping whichever of 630 local disturbances lowered it, and relaxed its atoms and its period at a fixed area. The disorder of so small a cell leaves a built-in field of about 0.4 V/nm in the amorphous InGaZnO₄, in r²SCAN. It is one model of many possible local structures.", "method": "Plane-wave PAW DFT in our DFT code, with waves that fade out about a cutoff of 510 eV and end at 561, the one k-point (¼, ¼, ¼) and 0.01 eV of Gaussian smearing. The meta-GGA r²SCAN and the screened hybrid HSE06 each relaxed all the atoms, at a fixed lattice. The learned potential PET-MAD, which knows no charge, relaxed 60 starts of the bare defect and 46 with the passivant, and proposed their forms. Rough neutral single points, and then the relaxed states' orbitals, suggested which charges could be stable with the Fermi level between about -0.1 and 4.2 eV on HSE06's scale below. No charge past ±4 was tried, nor past ±2 in a cell that differs from the clean one only by an O atom or an added H. r²SCAN relaxed the likeliest forms, and any that were built by rule, with the charge +2, +1 or 0 when bare and +1 or 0 with the passivant. In each charge that the bare defect or the passivated one held, it also relaxed any new form among the lowest two that another learned potential found from those forms and 32 or more distortions. For the bare and the passivated defect that search had two rounds, whose starts and forms are counted together, repeats included. The second had more and other distortions, and handed up to twice as many forms to r²SCAN. In the end, in the model of the images, one Gaussian and its dipole were replaced, unless that gave a lower energy, by three Gaussian charges of either sign, at the defect's centre and 4 Å above and below it, which add up to its own and are fitted to the far atoms' potential. The forms were then ranked again. HSE06 relaxed the lowest of them, and further starts. Each charge's lowest state was then solved again with a free spin and a search for lower electronic states. A charge counts only if it stays at the defect, and its periodic images are removed by this study's own solution of Komsa and Pasquarello's model for layered dielectrics. The single points are only of the charges that HSE06 holds. So small a cell can't show a shallow level. A layer's band edges are calculated apart, in the same functional on a k-mesh, and lined up by the potential at its inner atoms. They are the bulk material's, and lack a thin layer's confinement, though a monolayer's are those of the lone sheet. A crystal's have r²SCAN's shift from spin–orbit coupling, which nothing else has, and a glass's lie in the tails of its bands. No energy has vibrations or temperature.", "known_errors": "Against 10 measured activation energies of H₂'s reaction with dangling bonds and of the H's loss, with zero-point terms, HSE06 was 0.35 eV off on average (16% of their size). That missed our marks, but beat predicting no change between like cases. The others' mean misses were: HISS 0.36 eV (17%), r²SCAN 0.39 eV (18%). At the Si and Ge of a channel, its barriers counted from H₂ in the gas were on average 0.33 eV too low (21%), and its energies to free an H atom 0.48 eV too high (18%). Some of the measured barriers count from H₂ dissolved in the oxide, which could move that first error by 0.1 eV (6%) either way. Those are all in Si, SiGe, SiC or SiO₂, and no other material's, passivant's or step's energy was checked. r²SCAN's anharmonic X–H stretches were on average 2.6% from 12 measured ones, some of them on free surfaces. That failed our check, as it did no better between like cases than predicting no change. Against 10 measured levels of dangling bonds at Si and SiC under SiO₂, HSE06 was 0.58 eV off on average (28% of the gap). That failed our check, as it did no better between like cases than predicting no change. On Si its +1/0 levels were on average 0.31 eV too low (28%), and its 0/−1 levels 0.13 eV too high (12%). On SiC those of a C adatom over a second-layer C, which may not be the measured centre, were 2.01 eV too high (62%). Against 46 measured levels of main-group defects in bulk crystals, placed in the middle of such stacks' channels, HSE06 gave a value for 43, and was 0.13 eV off on average (7% of the gap). That missed our marks, but beat predicting no change between like cases. Against 24 measured levels of transition metals placed likewise, HSE06 was 0.18 eV off on average (13% of the gap). That passed our check. Against 9 measured levels in insulators, which are less surely assigned, HSE06 gave a value for 7, and was 0.54 eV off on average (8% of the insulator's calculated gap), mostly too low. That missed our marks, but beat predicting no change between like cases. Against 36 measured valence offsets at insulators, HSE06 was 0.73 eV off on average (36% of their size), mostly too low. That missed our marks, but beat predicting no change between like cases. HSE06's isotropic hyperfine couplings were a median of 22% from 9 measured ones. That missed our marks, but beat predicting no change between like cases. This stack's HSE06 barrier for holes from amorphous InGaZnO₄ into amorphous Al₂O₃, as a mean over its interfaces, is 1.21 eV (127%) under one laboratory's measurement, and has the opposite sign, so which side's band edge is the higher is probably wrong here. A 4×4 k-mesh moved r²SCAN's formation energies of seven defects by up to 0.03 eV (about 1%) in a stack on Si that is 12 Å wide, and a Si vacancy's by 0.18 eV (about 5%) in one of 11 Å. The search for forms had one round unless the method says two, and it can miss a lower one, above all in a glass. After one round, a harder search put some charge over 0.1 eV lower in r²SCAN in 18 of 70 random defects, by 0.55 eV on average (19% of those formation energies) and up to 1.3. After two, a third round did so in 8 of 50 others, by 0.47 eV on average (23% of those formation energies) and up to 1.0. A state with fewer than two unpaired electrons had our DFT code's light search for lower electronic states, and its standard one lowered none of 180 such states. In 139 defects, VASP's r²SCAN levels on the same structures differed by 0.02 eV on average (0.8% of the first layer's HSE06 gap). In 73 cases drawn at random, a wider search from another seed found a passivated form over 0.1 eV lower in r²SCAN for 21, by up to 3.44 eV (74% of its binding energy). In 69 cases, VASP's r²SCAN binding energy on the same structures differed by 0.03 eV on average (0.5%).", "notes": ["In HSE06 the valence band of amorphous Al₂O₃ reaches into the gap of amorphous InGaZnO₄, to 0.15 eV, so a level or a Fermi level under that lies in that band.", "Bare: In HSE06 these atoms have left their sites in the clean stack, by up to 1.7 Å: in charge +2, Zn46, Zn49, Al148 and Al177. The energies and levels of such a charge include that rearrangement.", "Bare: No vacancy was annealed. An ionic glass can close up around an ionised one, so charge +2 may reach lower forms, which would raise its levels. In two bulk cells of amorphous IGZO, anneals gained 0.5 to 0.9 eV, though much of that may have been the glass's own ageing.", "Bare: The defect may have further levels in its own layer's wider gap, since a charge whose orbital lies in the bands of amorphous InGaZnO₄ can't be kept on it here.", "Bare: At a level outside the gap of amorphous InGaZnO₄, one of the two charges would in time give its carrier to those bands. It stays at the defect here, since this thin cell's gap is wider or its own atoms hold it.", "With the passivant: Other charges were tried only in r²SCAN, which gave none that HSE06 took up. This cell can't show a shallow level.", "With the passivant: The defect may have further levels in its own layer's wider gap, since a charge whose orbital lies in the bands of amorphous InGaZnO₄ can't be kept on it here.", "Bare: In HSE06's charge +2 the atoms that have moved or rebonded reach nearly or right across the cell, so that form may need its own periodic images. "], "conventions": "Edges, levels and orbitals count from each functional's own valence edge of amorphous InGaZnO₄, where that layer comes nearest to the bare defect. A built-in field makes that edge vary with depth, which moves any energy that changes the charge. A binding energy is what it takes to remove the passivant, and a reaction energy is negative where passivation gives energy off. An energy at an edge or at mid-gap has the Fermi level there in amorphous InGaZnO₄, and each defect in its lowest held charge. Atoms keep their numbers in the clean stack, added ones follow those, and z runs across the layers. Each near atom is at its periodic image nearest the defect, so a bond may cross the cell's edge. An IAO charge is an atom's charge in our DFT code's intrinsic atomic orbitals.", "band_edges_eV": {"HSE06": {"amorphous InGaZnO₄": {"valence": 0.0, "conduction": 2.62}, "amorphous Al₂O₃": {"valence": 0.15, "conduction": 5.58}}, "HISS": {"amorphous InGaZnO₄": {"valence": 0.0, "conduction": 3.55}, "amorphous Al₂O₃": {"valence": 0.08, "conduction": 6.59}}, "TASK": {"amorphous InGaZnO₄": {"valence": 0.0, "conduction": 2.47}, "amorphous Al₂O₃": {"valence": 0.04, "conduction": 6.16}}, "r²SCAN": {"amorphous InGaZnO₄": {"valence": 0.0, "conduction": 1.51}, "amorphous Al₂O₃": {"valence": 0.12, "conduction": 4.49}}}, "binding_energy_eV": {"against a free Cl atom": {"with both in charge +1": {"HSE06": 2.95, "HISS": 3.15, "r²SCAN": 3.16}, "at the valence edge": {"HSE06": -0.76, "HISS": -1.21, "r²SCAN": 0.5}, "at mid-gap": {"HSE06": 0.55, "HISS": 0.56, "r²SCAN": 1.25}, "at the conduction edge": {"HSE06": 1.86, "HISS": 2.34, "r²SCAN": 2.01}}}, "reaction_energy_at_mid-gap_eV": {"exchanging atoms with Cl₂ molecules": {"HSE06": 0.76, "HISS": 0.64, "r²SCAN": 0.04}, "from HCl, giving off 1/2 H₂": {"HSE06": 1.74, "HISS": 1.66, "r²SCAN": 1.01}}, "effect on the gap of amorphous InGaZnO₄": {"bare, it has the charge +2 across the gap, as a fixed charge or an ionised donor; with the passivant, it has the charge +1 across the gap, as a fixed charge or an ionised donor": ["HSE06", "HISS", "r²SCAN"]}, "lowest_held_charges_as_the_Fermi_level_rises_through_that_gap": {"bare": {"HSE06": ["+2"], "HISS": ["+2"], "TASK": ["+2", "0"], "r²SCAN": ["+2"]}, "passivated": {"HSE06": ["+1"], "HISS": ["+1"], "r²SCAN": ["+1"]}}, "charge_transition_levels_eV": {"bare": {"+2/+1, which are never the lowest together in HSE06": {"HSE06": 3.71, "HISS": 4.36, "TASK": 2.97, "r²SCAN": 2.66}, "+2/0": {"HSE06": 3.07, "HISS": 3.69, "TASK": 2.36, "r²SCAN": 2.13}, "+1/0, which are never the lowest together in HSE06": {"HISS": 3.01, "r²SCAN": 1.6}}, "passivated": "No deep level was found."}, "agreement_of_the_functionals": {"spread_of_the_binding_energy_at_mid-gap": "0.70 eV, or 127% of HSE06's binding energy", "all_give_the_reaction_with_the_elements_one_sign": true, "all_give_one_effect_on_the_gap": true}, "bare_at_mid-gap_in_HSE06": [{"charge": "+2", "net_spin_moment_mu_B": 0, "atoms": [{"atom": "Al177", "bonds_angstrom": {"O267": 1.711, "O222": 1.733, "O207": 1.774, "O197": 1.816}, "bond_angles_degrees": [88.9, 93.9, 95.3, 100.1, 117.3, 145.4], "iao_charge": 1.37, "iao_charge_in_the_clean_stack": 1.36}, {"atom": "Al148", "bonds_angstrom": {"O69": 1.78, "O80": 1.798, "O209": 1.823, "O222": 1.828}, "bond_angles_degrees": [93.5, 94.5, 99.0, 102.8, 109.8, 148.5], "iao_charge": 1.28, "iao_charge_in_the_clean_stack": 1.27}, {"atom": "In28", "bonds_angstrom": {"O94": 2.003, "O114": 2.052, "O76": 2.121, "O77": 2.248, "O80": 2.43}, "iao_charge": 1.28, "iao_charge_in_the_clean_stack": 1.26}, {"atom": "In26", "bonds_angstrom": {"O80": 2.037, "O93": 2.058, "O198": 2.09, "O76": 2.244, "O87": 2.319}, "iao_charge": 1.19, "iao_charge_in_the_clean_stack": 1.21}, {"atom": "In22", "bonds_angstrom": {"O203": 2.035, "O64": 2.106, "O131": 2.139, "O231": 2.2, "O77": 2.236}, "iao_charge": 1.19, "iao_charge_in_the_clean_stack": 1.23}, {"atom": "O65", "bonds_angstrom": {"Ga19": 1.85, "Zn46": 1.946, "Zn55": 2.143, "In35": 2.201}, "bond_angles_degrees": [93.7, 97.2, 102.4, 108.9, 127.0, 130.0], "iao_charge": -0.99, "iao_charge_in_the_clean_stack": -0.95}, {"atom": "O69", "bonds_angstrom": {"Al148": 1.78, "Al170": 1.804, "In27": 2.212}, "bond_angles_degrees": [104.0, 114.4, 137.7], "iao_charge": -0.88, "iao_charge_in_the_clean_stack": -0.86}, {"atom": "In32", "bonds_angstrom": {"O135": 2.062, "O257": 2.097, "O109": 2.103, "O256": 2.126, "O209": 2.279}, "iao_charge": 1.22, "iao_charge_in_the_clean_stack": 1.24}], "distances_across_the_defect_angstrom": {"Al177–Al148": 2.81, "Al148–In26": 3.01, "In28–In26": 3.27, "Al148–In28": 4.07, "Al177–In28": 4.16, "Al177–In26": 4.84}, "new_bonds_angstrom": {"In21–O72": 2.33, "In26–O87": 2.32, "In28–O80": 2.43, "In37–O218": 2.3, "In39–O117": 2.18, "Zn46–O77": 2.04, "Zn46–O231": 2.13, "Zn49–O120": 2.24, "Zn55–O65": 2.14, "O69–Al148": 1.78, "Al148–O222": 1.83, "Al162–O239": 2.01, "Al177–O197": 1.82, "Al177–O207": 1.77, "Al187–O249": 1.87}, "broken_bonds_angstrom": {"In22–O65": 3.55, "In26–O69": 2.56, "In32–O80": 3.59, "In37–O100": 3.11, "In39–O72": 3.31, "Zn46–O92": 4.03, "Zn46–O136": 3.59, "Zn49–O63": 3.58, "O94–Al148": 3.8, "O97–Al187": 2.93, "Al148–O197": 2.55, "Al156–O210": 2.4, "Al159–O249": 2.44, "Al165–O222": 3.42, "Al177–O194": 2.99}, "largest_move_of_a_host_atom_angstrom": {"within 5 Å": 1.69, "beyond": 0.85}, "included_correction_for_periodic_images_eV": 0.44}], "passivated_in_HSE06": [{"charge": "+1", "net_spin_moment_mu_B": 0, "atoms": [{"atom": "Cl271", "bonds_angstrom": {"Al177": 2.194, "Al148": 2.451, "In28": 2.566, "In26": 2.616}, "bond_angles_degrees": [85.5, 89.3, 89.6, 110.5, 117.5, 147.8], "iao_charge": -0.07}, {"atom": "In22", "bonds_angstrom": {"O231": 2.065, "O203": 2.08, "O64": 2.136, "O131": 2.15, "O77": 2.175}, "iao_charge": 1.25, "iao_charge_in_the_clean_stack": 1.23}, {"atom": "O65", "bonds_angstrom": {"Ga19": 1.82, "Zn46": 1.969, "In35": 2.241}, "bond_angles_degrees": [98.9, 122.8, 137.9], "iao_charge": -0.99, "iao_charge_in_the_clean_stack": -0.95}, {"atom": "In37", "bonds_angstrom": {"O203": 2.065, "O261": 2.104, "O242": 2.118, "O68": 2.21, "O218": 2.403}, "iao_charge": 1.2, "iao_charge_in_the_clean_stack": 1.18}, {"atom": "O100", "bonds_angstrom": {"Ga15": 1.798, "Zn57": 1.991, "Zn45": 2.044}, "bond_angles_degrees": [102.9, 103.2, 139.1], "iao_charge": -1.06, "iao_charge_in_the_clean_stack": -1.0}, {"atom": "In39", "bonds_angstrom": {"O102": 2.057, "O70": 2.092, "O218": 2.103, "O261": 2.199, "O117": 2.228}, "iao_charge": 1.24, "iao_charge_in_the_clean_stack": 1.25}, {"atom": "O72", "bonds_angstrom": {"Ga1": 1.849, "Ga2": 1.887, "In21": 2.362}, "bond_angles_degrees": [110.7, 114.3, 117.0], "iao_charge": -0.8, "iao_charge_in_the_clean_stack": -0.8}], "new_bonds_angstrom": {"In21–O72": 2.36, "In26–O87": 2.4, "In26–Cl271": 2.62, "In28–Cl271": 2.57, "In37–O218": 2.4, "In39–O117": 2.23, "Al148–Cl271": 2.45, "Al177–Cl271": 2.19}, "broken_bonds_angstrom": {"In22–O65": 3.13, "In37–O100": 3.0, "In39–O72": 3.26}, "largest_move_of_a_host_atom_angstrom": {"within 5 Å": 0.57, "beyond": 0.78}, "included_correction_for_periodic_images_eV": 0.12, "near_atoms_angstrom": {"Cl271": [0.0, 0.0, 0.0], "Al177": [-1.03, 0.02, -1.94], "Al148": [2.18, 1.11, -0.18], "In28": [-0.72, 1.74], "In26": [1.11, -1.41, 1.91], "O94": [1.15, 2.41, 0.73], "O222": [-0.4, -1.53, -2.28], "O80": [2.37, 0.27, 1.51], "O194": [-2.6, -0.22, -1.2], "O93": [-0.91, -2.17, 1.65], "O197": [1.71, 1.48, -1.89], "O76": [-0.35, 0.1, 3.04], "O267": [-1.07, 1.7, -2.35], "O69": [1.96, -2.4, 0.16], "O114": [-2.46, 2.06, 0.71], "Al181": [-3.46, 0.82, -0.03], "Al152": [0.53, 2.86, -2.34], "O77": [-1.2, 3.12, 3.2], "Zn46": [-3.23, 3.81, 1.03], "Ga15": [0.42, 3.86, 3.67], "Zn45": [-1.21, -4.62, 3.99], "O65": [-4.43, 3.89, 2.59], "O231": [-3.87, 2.03, 4.82], "In22": [3.5, 4.95], "O203": [-1.09, 2.7, 6.34], "In35": [5.37, 2.47, 3.84], "O100": [0.08, 5.1, 4.93], "In21": [-1.28, 0.77, 7.18], "Ga19": [-4.21, -5.36, 3.03], "O131": [-2.89, 5.5, 4.31], "Zn57": [1.07, -4.7, 6.17], "O68": [1.96, 3.2, 7.24], "In37": [-0.09, 3.91, 7.68], "O64": [-3.36, 4.49, 6.6], "Ga1": [1.88, 1.68, 8.31], "O72": [0.15, 1.47, 8.93], "O242": [-0.31, -4.98, 7.65], "O261": [-1.68, 3.91, 9.05], "Ga2": [-0.07, 0.52, 10.55], "O218": [0.84, 4.51, 9.81], "In39": [-0.72, 3.8, 11.03], "O102": [-0.32, 1.92, 11.77], "O70": [-2.14, 5.33, 11.2], "O117": [0.01, 4.58, -12.66]}}], "higher_forms_with_the_passivant": {"charge +1": {"HSE06": [{"eV_higher": 0.08, "net_spin_moment_mu_B": 0, "new_bonds_angstrom": {"In21–O72": 2.37, "In26–O87": 2.48, "In26–Cl271": 2.62, "In28–Cl271": 2.56, "In37–O218": 2.43, "In39–O117": 2.23, "Al148–Cl271": 2.45, "Al162–O239": 1.97, "Al177–O197": 1.97, "Al177–O207": 1.81, "Al177–Cl271": 2.48}, "broken_bonds_angstrom": {"In22–O65": 3.12, "In37–O100": 2.96, "In39–O72": 3.24, "Al162–O207": 2.57, "Al177–O194": 2.94}}], "r²SCAN": [{"eV_higher": 0.12, "net_spin_moment_mu_B": 0, "new_bonds_angstrom": {"In26–O87": 2.47, "In26–Cl271": 2.62, "In28–Cl271": 2.55, "In37–O218": 2.49, "In39–O117": 2.24, "Al148–Cl271": 2.47, "Al162–O239": 1.98, "Al177–O197": 1.97, "Al177–O207": 1.81, "Al177–Cl271": 2.49}, "broken_bonds_angstrom": {"In22–O65": 2.99, "In37–O100": 2.75, "In39–O72": 3.18, "Al162–O207": 2.58, "Al177–O194": 2.94}}]}}, "charges_tried_and_not_held_with_the_passivant": {"r²SCAN": {"0": "an electron lay in the stack's own empty states, wholly or in part"}}, "run_times": ["r²SCAN relaxation in our DFT code, 38 runs (269 to 270 atoms): 71 to 742 s each on 16 vCPUs (AMD EPYC, Intel Xeon).", "search of the defect's forms with the learned potential PET-MAD, 4 runs (269 to 270 atoms): 187 to 622 s each on 16 vCPUs (AMD EPYC, Intel Xeon).", "r²SCAN single point with a search for lower states in our DFT code, 7 runs (269 to 270 atoms): 126 to 565 s each on 16 vCPUs (AMD EPYC, Intel Xeon).", "r²SCAN rough single points on the proposed forms in our DFT code, 8 runs (269 to 270 atoms): 78 to 129 s each on 16 vCPUs (AMD EPYC, Intel Xeon).", "relaxations with a learned potential, and not DFT, 8 runs (269 to 270 atoms): 9 to 20 s each on one shared H100.", "HSE06 relaxation in our DFT code, 5 runs (269 to 270 atoms): 18 to 24 s each on one H200.", "HSE06 single point with a search for lower states in our DFT code, 4 runs (269 to 270 atoms): 34 to 40 s each on one H200.", "HSE06 relaxation in our DFT code (269 atoms): 301 s on 16 vCPUs (AMD EPYC).", "HSE06 single point with a search for lower states in our DFT code (269 atoms): 91 s on one H100.", "HISS single point with a search for lower states in our DFT code, 3 runs (269 to 270 atoms): 52 to 60 s each on one H200.", "HISS single point with a search for lower states in our DFT code, 2 runs (269 to 270 atoms): 63 to 110 s each on one H100.", "TASK single point with a search for lower states in our DFT code, 4 runs (269 to 270 atoms): 129 to 533 s each on 16 vCPUs (AMD EPYC)."]}